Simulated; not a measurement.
{"property": "capture of carriers at a defect's level", "host": "silicon", "formula": "Si", "space_group": "Fd-3m", "defect": "C on a site of Si next to an interstitial Cu", "symbol": "C_Si–Cu_i", "level": "(+1/0)", "series": ["Capture at the levels of C_Si–Cu_i in silicon", "Capture at the (+1/0) level of C_Si in silicon, alone and with a neighbouring defect", "Capture at the (+1/0) level of Cu_i in silicon, alone and with a neighbouring defect"], "method": "Every value is calculated by DFT, and not measured, in our plane-wave PAW DFT code. Each is under its method's name: the screened hybrid HSE06; DD-r²SCAN, which is r²SCAN with a share of 1/ε∞ = 0.089 of unscreened exact exchange; the middle-range hybrid HISS; or plain r²SCAN, whose gap is too narrow. The cell has 216 sites, on r²SCAN's lattice, with a shifted 2×2×2 k-mesh and smooth cutoffs centred on 390 eV (HSE06 and HISS) and 450 eV (DD-r²SCAN and r²SCAN). Each charge's start came from a search of many sites, shapes and spins in r²SCAN and HSE06, on an earlier build. HSE06 relaxed those starts. To find two states that a downhill path joins, one charge's structure is then given the other charge and relaxed. Each method relaxed both states at those spins, and followed each along the line through the minima, with closed shells kept unpolarised. Lower electronic states were searched for at both minima's structures, and not at the other points. The points take a looser SCF tolerance than the default, which moved a test's energy by under 0.2 meV. Where the carrier leaves its orbital on the defect, the difference of the two curves is extended as a straight line. Levels have Kumagai and Oba's correction (Phys. Rev. B 89, 195205), and count from that method's own band edges. Cross-sections follow Alkauskas, Yan and Van de Walle (Phys. Rev. B 90, 075202), on each method's anharmonic curves. All take HSE06's electron–phonon coupling with the bands within 26 meV of the edge, uncorrected for the cell's charge, and a point charge's Sommerfeld factor at HSE06's harmonic mean mass. That analysis is by our own code. There is no spin–orbit coupling, dispersion term, vibrational entropy or narrowing of the gap by vibrations.", "lab_check": {"result": "This kind missed most of the marks that were set before it was compared with measurements. Only its levels passed. The figures are HSE06's, mostly for Si, Ge and GaN, and no gate oxide or silicon nitride was checked.", "levels": "Passed in HSE06 and DD-r²SCAN, and missed in the other two. 55 of 57 were found, and missed by 0.13 eV on average (10% of the gap), and by up to 0.67. DD-r²SCAN's missed by 0.13, HISS's by 0.18 and r²SCAN's by 0.28. Differences within a host missed by 0.14 eV, which is 90% of their mean size, though those over 0.2 eV had the right sign in 93% of pairs. The only three in oxides (Ga₂O₃ and ZnO) were all about 0.4 eV too shallow (34 to 71% of their depth). HSE06's gaps of GaN and AlN are 8% too narrow, and the other hybrids' 5 to 16% too wide. Oxides' gaps may be further off.", "relaxation_energies": "Missed. 20 were too large by 0.17 eV on average (53% of the measured mean), as an offset and not a factor, and the other hybrids' were larger still. In GaN about 0.07 eV of that comes from how the measured ones are defined. Changes within a host were good to 28%, and those over 0.1 eV had the right sign in 96% of pairs. Ten phonon energies were 37% too low, largely as they leave out the ions beyond the cell.", "light": "Missed. All 16 energies were too low, by 0.45 eV on average (17%; DD-r²SCAN's missed by 12% and HISS's by 11%) and by up to 1.3 in ZnO, though changes over 0.2 eV within a host all had the right sign. Ten widths in GaN were within 11% on average, but their order was unreliable.", "cross_sections": "Missed badly. 30 of 44 got a value. The 16 that release under three times their relaxation energy were off by a median factor of 10, and by up to 10⁵. The other 14 were off by a median factor of about 6,000, and by up to 10¹⁰ or more, nearly all too low, as were all 7 at attractive centres.", "barriers": "Missed. The cross-sections' own had a value for only 11, which missed by 0.02 eV on average, or as much as their size. Of the 16 classical barriers on the curves, 8 were under 0.1 eV, and the rest were 0.12 to 2.3 eV. So a high barrier or a small cross-section here doesn't show that the real capture is slow."}, "known_error": "A random sample, of 69 levels of 25 defects, was repeated in HSE06 in a cell about twice as large, at one k-point. In gaps over 2 eV the levels moved by 0.3% of the gap on average, the relaxation energies by 1.5% of their mean and the barriers by 5% of theirs. In narrower gaps those were 1.3%, 7% and 27%, the last mostly in a few cases. Cross-sections typically moved under twofold, but at worst by over 10⁵ (in Ge). By the later, fuller set of those repeats, about one in nine distances between the minima, and one in seven Huang–Rhys factors, moved by 10% or more. Searching 26 crossings in all coordinates changed their barriers by about 20% of their mean, and lowered 5 by over 0.1 eV. In a small cell, VASP's HSE06 repeated 172 sums of the two relaxation energies to 0.3% of their mean in the wider gaps, and to 0.5% in the narrower. In one more it ended in another electronic state, and was 55% higher. A barrier that rests on an extended curve is rough. Searching 61 defects again, with three times the random moves, found a lower state at 7 of their 183 stable charges (4%).", "definitions": "Q is the mass-weighted distance along the straight line from the higher charge's minimum (x = 0) to the lower's (x = 1). A charge's relaxation energy is its energy at the other's structure above its own minimum. Its phonon energy is from the cell's curvature along Q about that minimum, and its Huang–Rhys factor counts the phonons in its relaxation. A barrier on the curves is the least classical energy at which the two states meet, with the carrier at its band's edge. Tunnelling or a crossing off the line can make a real activation energy far lower, and a repulsive centre's field adds to it. Marcus's is (released − λ)²/4λ, for the mean relaxation energy λ, where the two are within twofold. A capture is inverted if it releases more than the final charge's relaxation energy. Light's energies are vertical ones, between the level and that band's edge. They're given where they lie in the gap and both charges keep the carrier on the defect, and don't show that it glows. A width is at half height, for a Gaussian. It takes one vibration along the line for all those in the cell, and so is narrower than they would give wherever soft and stiff ones both take part. A cross-section is for direct capture by many phonons alone, into one final structure, and is the coefficient over √(3kT/m), with the density-of-states mass. It leaves out capture through excited or hydrogen-like states, other vibrations, Auger capture and light, so a real one can be far larger. The carrier is taken to be in its band, though many oxides trap holes by themselves. A host's atom between the sites, with an empty site beside it, has sometimes just swung aside by about 1 Å, with its bonds whole. A small v is a vacancy.", "notes_with_values_in_HSE06_unless_they_name_another_method": ["Some of these results are doubtful; see the notes after them."], "band_gap_eV": {"HSE06": 1.14, "DD-r²SCAN": 1.15, "HISS": 1.42, "r²SCAN": 0.77}, "level_above_valence_band_eV": {"HSE06": 1.01, "DD-r²SCAN": 0.92, "HISS": 1.29, "r²SCAN": 0.63}, "distance_between_the_minima_u½Å": {"HSE06": 0.45, "DD-r²SCAN": 0.5, "HISS": 0.45, "r²SCAN": 0.44}, "longest_move_of_an_atom_Å": {"HSE06": 0.03, "DD-r²SCAN": 0.04, "HISS": 0.03, "r²SCAN": 0.03}, "states": [{"charge": 1, "net_spin_μB": 0, "structure_in_HSE06": "One C lies on a 4-fold site of Si, with 4 Si at 2.00 to 2.01 Å. One Cu lies between the sites, with 9 Si at 2.36 to 2.69 Å and 1 C at 3.03 Å. Those two atoms are 3.03 Å apart.", "relaxation_energy_eV": {"HSE06": 0.03, "DD-r²SCAN": 0.03, "HISS": 0.03, "r²SCAN": 0.03}, "phonon_energy_meV": {"HSE06": 34, "DD-r²SCAN": 34, "HISS": 35, "r²SCAN": 34}, "Huang_Rhys_factor": {"HSE06": 0.81, "DD-r²SCAN": 1.0, "HISS": 0.86, "r²SCAN": 0.79}}, {"charge": 0, "net_spin_μB": 1, "structure_in_HSE06": "One C lies on a 4-fold site of Si, with 4 Si at 1.99 to 2.02 Å. One Cu lies between the sites, with 9 Si at 2.35 to 2.69 Å. Those two atoms are 3.05 Å apart.", "relaxation_energy_eV": {"HSE06": 0.02, "DD-r²SCAN": 0.03, "HISS": 0.03, "r²SCAN": 0.02}, "phonon_energy_meV": {"HSE06": 31, "DD-r²SCAN": 32, "HISS": 32, "r²SCAN": 31}, "Huang_Rhys_factor": {"HSE06": 0.74, "DD-r²SCAN": 0.93, "HISS": 0.78, "r²SCAN": 0.73}}], "electron_capture": {"reaction": "C_Si–Cu_i(+1) + e⁻ → C_Si–Cu_i(0)", "centre": "attractive", "energy_released_eV": {"HSE06": 0.13, "DD-r²SCAN": 0.23, "HISS": 0.13, "r²SCAN": 0.15}, "barrier_rests_on_an_extended_curve_in": "HSE06, DD-r²SCAN, HISS and r²SCAN", "barrier_on_the_curves_eV": {"HSE06": "0.1 to 0.3, by where the extension begins", "DD-r²SCAN": "0.4 to 0.8, by where the extension begins", "HISS": "0.1 to 0.2, by where the extension begins", "r²SCAN": "0.2 to 0.3, by where the extension begins"}, "Marcus's_barrier_eV": {"HSE06": 0.11, "DD-r²SCAN": 0.31, "HISS": 0.09, "r²SCAN": 0.15}, "emitted_light_eV": {"HSE06": 0.11, "DD-r²SCAN": 0.2, "HISS": 0.1, "r²SCAN": 0.12}, "its_width_at_0_K_eV": {"HSE06": 0.06, "DD-r²SCAN": 0.07, "HISS": 0.06, "r²SCAN": 0.06}, "absorbed_light_that_frees_the_carrier_eV": {"HSE06": 0.16, "DD-r²SCAN": 0.27, "HISS": 0.16, "r²SCAN": 0.17}, "no_cross_section": "The curves give none."}, "hole_capture": {"reaction": "C_Si–Cu_i(0) + h⁺ → C_Si–Cu_i(+1)", "centre": "neutral", "energy_released_eV": {"HSE06": 1.01, "DD-r²SCAN": 0.92, "HISS": 1.29, "r²SCAN": 0.63}, "barrier_rests_on_an_extended_curve_in": "HSE06, HISS and r²SCAN", "barrier_on_the_curves_eV": {"HSE06": "over 2.5", "DD-r²SCAN": "over 2.5", "HISS": "over 2.5", "r²SCAN": 1.69}, "Marcus's_barrier_eV": {"HSE06": "over 2.5", "DD-r²SCAN": "over 2.5", "HISS": "over 2.5", "r²SCAN": "over 2.5"}, "emitted_light_eV": {"HSE06": 0.98, "DD-r²SCAN": 0.88, "HISS": 1.26, "r²SCAN": 0.6}, "its_width_at_0_K_eV": {"HSE06": 0.07, "DD-r²SCAN": 0.08, "HISS": 0.08, "r²SCAN": 0.07}, "absorbed_light_that_frees_the_carrier_eV": {"HSE06": 1.03, "DD-r²SCAN": 0.95, "HISS": 1.32, "r²SCAN": 0.65}, "doubts_on_the_cross_section": "In HSE06 the capture releases over three times its relaxation energy, where one vibration gives far too little, and other routes usually take over.", "direct_multiphonon_cross_section_at_300_K_cm²": {"HSE06": "under 1e-24", "DD-r²SCAN": "under 1e-24", "HISS": "under 1e-24", "r²SCAN": "under 1e-24"}, "in_HSE06": {"coupling_eV_per_u½Å": 0.0025, "coupling_taken_at": "C_Si–Cu_i(+1)", "Sommerfeld_factor_at_300_K": 1.0}}, "agreement_between_methods": {"the_level_lies": {"in the gap's upper half": "HSE06, DD-r²SCAN, HISS and r²SCAN"}, "the_electron's_capture_is": {"inverted": "HSE06, DD-r²SCAN, HISS and r²SCAN"}, "the_hole's_capture_is": {"inverted": "HSE06, DD-r²SCAN, HISS and r²SCAN"}, "range_of_λ_among_the_hybrids_as_percent_of_its_mean": 24}, "atoms_in_HSE06": {"orbital_that_takes_the_carrier": "By Löwdin's projections at x = 0.5 and one k-point, which can make like atoms differ, it has 12% on Cu1 (mostly s), and 20% on the half of the atoms that is furthest from the defect.", "bonds_and_near_distances_that_change_most_Å_from_+1_to_0": ["Si3–Cu1 2.472 → 2.448", "Si4–Cu1 2.473 → 2.449", "Si7–Cu1 2.521 → 2.500", "Si4–Si9 2.476 → 2.455", "Si3–Si8 2.475 → 2.456", "Si4–Si11 2.474 → 2.455"], "columns": "atom | place at x = 0, in Å from the defect's middle | move to x = 1, in Å | moments at x = 0 and 1, in μB", "nearest_atoms": ["Cu1 | 0.00 0.00 1.52 | 0.00 0.00 0.01 | 0.00 0.08", "C1 | 0.00 0.00 -1.52 | 0.00 0.00 0.00 | 0.00 0.01", "Si1 | 1.17 1.17 -2.65 | -0.01 -0.01 0.00 | 0.00 0.01", "Si2 | -1.17 -1.17 -2.65 | 0.01 0.01 0.00 | 0.00 0.01", "Si3 | 1.16 -1.15 -0.34 | -0.01 0.01 0.03 | 0.00 0.04", "Si4 | -1.15 1.16 -0.34 | 0.01 -0.01 0.03 | 0.00 0.04", "Si5 | -1.45 -1.44 2.70 | 0.00 0.00 -0.01 | 0.00 0.01", "Si6 | 1.44 1.45 2.70 | 0.00 0.00 -0.01 | 0.00 0.01", "Si7 | 0.00 0.00 4.04 | 0.00 0.00 -0.01 | 0.00 0.01", "Si8 | -0.04 -2.67 1.21 | 0.01 0.00 0.00 | 0.00 0.03", "Si9 | -2.67 -0.03 1.21 | 0.00 0.01 0.00 | 0.00 0.03", "Si10 | 2.67 0.04 1.21 | 0.00 -0.01 0.00 | 0.00 0.03", "Si11 | 0.04 2.67 1.21 | -0.01 0.00 0.00 | 0.00 0.03", "Si12 | 2.67 -2.66 -1.45 | -0.01 0.01 0.00 | 0.00 0.02"]}, "curves_in_HSE06": {"columns": "x | Q in u½Å | the cell's energy in eV above its own minimum, of C_Si–Cu_i(+1) | of C_Si–Cu_i(0). Brackets mark a point that the curve leaves out, as one charge's electrons are changing their state there or before it, and a dash one that wasn't obtained.", "points": ["-10.12 | -4.55 | 2.586 | –", "-7.33 | -3.29 | 1.390 | (1.531)", "-4.74 | -2.13 | 0.593 | (0.741)", "-2.27 | -1.02 | 0.138 | 0.244", "0.00 | 0.00 | 0.000 | 0.023", "0.25 | 0.11 | 0.002 | 0.013", "0.50 | 0.22 | 0.007 | 0.006", "0.75 | 0.34 | 0.015 | 0.001", "1.00 | 0.45 | 0.027 | 0.000", "3.44 | 1.55 | 0.327 | 0.143", "5.99 | 2.69 | 0.999 | 0.609", "8.50 | 3.82 | 2.024 | 1.407", "11.10 | 4.99 | (3.467) | 2.605"]}, "repeats": {"HSE06_in_64_sites_at_one_k_point": "A carrier spread over the cell."}, "host_crystal": {"primitive_cell_Å": ["0.0000 2.7221 -2.7221", "-2.7221 -2.7221 0.0000", "0.0000 2.7221 2.7221"], "supercell_matrix": [[-3, -6, -3], [-3, 0, 3], [-3, 0, -3]], "nearest_image_Å": 16.3, "means_over_directions_in_HSE06": {"optical_permittivity": 11.22, "static_permittivity": 11.2}, "masses_of_one_band_and_valley_in_HSE06": {"electron": {"density_of_states": 0.32, "harmonic_mean": 0.26}, "hole": {"density_of_states": 0.57, "harmonic_mean": 0.22}}}, "notes_on_the_results": {"notes_with_values_in_HSE06_unless_they_name_another_method": ["C_Si–Cu_i(0) is never the lowest charge (a negative U), by at least 0.07 eV: +1 and -1 are equal at 0.94 eV from the valence band's edge.", "In the search for starts this pair at +1 and 0 lay above its separated parts at every Fermi level, so there it isn't bound, and would last only while they can't move."]}, "run_times": ["HSE06 relaxation and search for lower electronic states in our DFT code, 2 runs (217 atoms): 36 to 37 s each on one H200.", "HSE06 relaxation and search for lower electronic states in our DFT code (217 atoms): 54 s on one H100.", "HSE06 in our DFT code: both charges' relaxations, the points of both curves, and the searches for lower electronic states, 2 runs (65 to 217 atoms): 74 to 355 s each on one H200.", "HSE06 relaxation of the perfect supercell, and band edges in the primitive cell, in our DFT code, 2 runs (64 to 216 atoms): 14 to 16 s each on one H200.", "HSE06 electron–phonon couplings with the band edges in our DFT code (217 atoms): 332 s on one H200.", "DD-r²SCAN in our DFT code: both charges' relaxations, the points of both curves, and the searches for lower electronic states (217 atoms): 575 s on one H200.", "DD-r²SCAN relaxation of the perfect supercell, and band edges in the primitive cell, in our DFT code (216 atoms): 22 s on one H200.", "HISS in our DFT code: both charges' relaxations, the points of both curves, and the searches for lower electronic states (217 atoms): 394 s on one H200.", "HISS relaxation of the perfect supercell, and band edges in the primitive cell, in our DFT code (216 atoms): 29 s on one H200.", "r²SCAN in our DFT code: both charges' relaxations, the points of both curves, and the searches for lower electronic states (217 atoms): 2,972 s on 32 vCPUs (AMD EPYC).", "r²SCAN relaxation of the perfect supercell, and band edges in the primitive cell, in our DFT code (216 atoms): 46 s on 32 vCPUs (AMD EPYC)."]}